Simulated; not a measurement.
{"property": "formation energy and charge levels of a defect in a 2D semiconductor or insulator", "host": "monolayer WS₂ (2H) under 4% biaxial tension", "formula": "WS2", "defect": "an adatom of C", "symbol": "C_ad", "series": ["Adatoms on monolayer WS₂ under 4% biaxial tension, with what is put in changing", "C_ad in monolayer WS₂, with the biaxial strain changing"], "method": "Plane-wave PAW DFT in our DFT code, on a free-standing monolayer that repeats only in its plane, with no symmetry and no vibrations. r²SCAN+rVV10 made 122 rough relaxations in a cell of 48 sites at one k-point, from different sites, remade bonds, random moves and net spins, and from the lowest neutral shapes among 120 relaxations in a learned potential. The search had no starts from the learned potential PET-MAD. In 3,051 other cases its starts gave a neutral form over 0.1 eV (4% of a typical gap) below the other first starts' in 1.0%, and such a form of another defect in 2.4%. That test covered only neutral states. r²SCAN+rVV10 relaxed the lowest few at each charge in the main cell of 108 sites at Γ, and HSE06, which has no dispersion here, relaxed the lowest few of those, and each charge's shape at the next. r²SCAN+rVV10 also tried HSE06's lowest. rev-vdW-DF2 relaxed only r²SCAN+rVV10's lowest, or failing that HSE06's. Each of these three functionals has its own lattice, which is strained and held. Forces were brought under 0.025 eV/Å. The charges from −2 to +2 were tried. The screened hybrid is a single point on HSE06's structure. It is r²SCAN with a share of exact exchange that follows the sheet's calculated screening, from 6% at short range to 100% at long range. Spin–orbit coupling is only in the values that name it, which are single points with any moment along the normal. Each listed charge's lowest state in the main cell was tested by our DFT code's search for lower electronic states. A charged cell is corrected to a lone defect by our own form of the dielectric-slab correction (after Komsa and others, Phys. Rev. X 4, 031044), with r²SCAN+rVV10's static polarisabilities and the far atoms' potentials.", "lab_check_and_known_error": "This kind missed its lab check for levels, sites and ionisation energies, and passed it for the type of doping. The levels were measured by tunnelling in Mo and W dichalcogenides on substrates, while these sheets are free, and are themselves uncertain by 0.1 to 0.35 eV. With spin–orbit shifts added, HSE06's one-electron levels missed 21 measured depths by 0.30 eV on average (14% of the gap, against a mark of 10%), mostly by being shallower, and ordered 87% of clearly different pairs rightly. Its charge transition levels missed 12 by 0.29 eV (15%), the screened hybrid's by 0.27 (14%), and both ordered only 55% rightly. HSE06 had the measured type of doping in 24 of 26 cases, and the site, shape or spin in 10 of 14, some of them measured on thicker crystals, and two hosts' ionisation energies missed by 3% on average. Before doubtful measurements were set aside those were 25 of 29, 10 of 15 and, for three hosts, 6%. No formation energy was checked against a measurement. In r²SCAN+rVV10, and mostly in Mo and W dichalcogenides, a cell about twice as large moved formation energies and levels by 0.02 eV on average (under 1% of the mean energy or gap), though a shallow carrier's can move by 0.2. In that functional VASP repeated 49 formation energies to 0.02 eV on average (0.7% of their mean size), and 99 levels to under 0.01 eV (0.3% of the gap). In 59 cases from across this kind, a search with three times the starts found an HSE06 state that was over 0.1 eV lower (4% of a typical gap) at 10 of 195 charges, by up to 0.85 eV, though at none in a Mo or W dichalcogenide.", "definitions": "A defect counts as named while its guests stay near their sites and no other atom leaves its own by most of a bond. Other defects of the same atoms, such as swaps, weren't searched in full. Charge transition levels are thermodynamic, between the lowest shapes and spins found at each charge, and include the weakly screened energy of charging a sheet in vacuum. Of the band gaps, only the screened hybrid's and G₀W₀'s have that energy too, so a level just beyond another method's edge (a negative depth) can be inside a free sheet's gap. The screened hybrid's depths can be a few tenths of an eV too large, as its gap is mostly wider than G₀W₀'s and lacks spin–orbit coupling. A substrate or a dielectric would narrow the gap, and make donors and acceptors shallower. A carrier spreads over the cell if its mean weight on the outer half of the atoms is over 60% of that on all. A charge that is only such a carrier isn't counted, and a method that doesn't hold a charge has no value for its levels. A defect that is positive at mid-gap acts as a donor, and one that is negative as an acceptor, while a neutral one may still be a deep trap. There two charges are given where a level lies within 0.1 eV, and a neutral defect's spread carrier counts as given up. The screening length is 2π times the in-plane polarisability. One-electron levels are Kohn–Sham eigenvalues above that method's valence band, aligned by the far atoms with no charge correction. They're among the ten bands on either side of the last filled one, less those that spread over the cell. Without spin or spin–orbit coupling each holds two electrons. HSE06's solid reservoirs have r²SCAN+rVV10's cells, which are scaled to its own minimum unless they hold layers, chains or molecules. In a limit that is rich in one of the host's elements, the monolayer sets the other's, and no further compound is considered. A method in which the monolayer is unstable against its elements has no such limits. Heights count from the bent sheet, and nearest atoms are in Å from the defect's middle, with z along the normal. Moments are Hirshfeld's. A small v is a vacancy.", "notes": ["In HSE06 and r²SCAN+rVV10 neutral C_ad is metastable, since the same atoms are lower as another defect, which is described at the end. No barrier between them was calculated, and no other neutral value is of that form.", "In HSE06 the level to the charge +2 lies well inside the valence band, and isn't listed.", "At the charge 0 the atoms ended as another defect than HSE06's, or didn't settle, in rev-vdW-DF2, so those values are left out.", "At the charge -1, HSE06 didn't hold a further electron at the defect, though a run held it with the same atoms as another defect.", "In HSE06 the level to the charge -2 lies well inside the conduction band, and isn't listed."], "host_values": {"lattice_constants_Å": {"HSE06": [3.285], "r²SCAN+rVV10": [3.297], "rev-vdW-DF2": [3.3]}, "bonds_in_HSE06_Å": {"W–S": [2.43]}, "band_gap_eV": {"HSE06": 1.38, "screened hybrid": 1.91, "r²SCAN+rVV10": 1.02, "rev-vdW-DF2": 1.01, "r²SCAN+rVV10 with spin–orbit coupling": 0.99}, "valence_band_from_the_vacuum_eV": {"HSE06": -5.89, "screened hybrid": -6.17, "r²SCAN+rVV10": -5.69, "rev-vdW-DF2": -5.74, "r²SCAN+rVV10 with spin–orbit coupling": -5.67}, "static_screening_length_in_r²SCAN+rVV10_Å": 41.2, "formation_energy_eV_per_formula_unit": {"HSE06": -2.58, "r²SCAN+rVV10": -2.39, "rev-vdW-DF2": -2.34}}, "formation_energy_when_neutral_eV": {"caution": "Some of these results are doubtful; see the notes after them.", "from graphite": {"HSE06": 5.31, "r²SCAN+rVV10": 5.08}, "notes_on_the_results": {"caution": ["At the charge 0 the same atoms were 1.9 eV lower as another defect, in HSE06, which isn't counted."]}}, "energy_released_as_the_free_neutral_atom_joins_the_sheet_eV": {"HSE06": 2.37, "r²SCAN+rVV10": 2.63}, "charge_with_the_Fermi_level_at_mid_gap": {"HSE06": "0", "screened hybrid": "0"}, "charges_stable_within_the_gap": {"HSE06": [1, 0], "screened hybrid": [1, 0]}, "charge_transition_levels": [{"transition": "(+1/0)", "caution": "Some of these results are doubtful; see the notes after them.", "from_the_vacuum_eV": {"HSE06": -5.31, "screened hybrid": -5.35, "r²SCAN+rVV10": -5.37, "r²SCAN+rVV10 with spin–orbit coupling": -5.38}, "above_the_valence_band_eV": {"HSE06": 0.58, "screened hybrid": 0.82, "r²SCAN+rVV10": 0.32, "r²SCAN+rVV10 with spin–orbit coupling": 0.3}, "below_the_conduction_band_eV": {"HSE06": 0.8, "screened hybrid": 1.09, "r²SCAN+rVV10": 0.7, "r²SCAN+rVV10 with spin–orbit coupling": 0.69}, "notes_on_the_results": {"caution": ["At the charge +1 the same atoms were 1.3 eV lower as another defect, in r²SCAN+rVV10's rough search, though against the neutral state the counted one then gained most of that in the main cell. At the charge 0 the same atoms were 1.9 eV lower as another defect, in HSE06, which isn't counted."]}}], "agreement_of_the_methods": "HSE06 and r²SCAN+rVV10 agree on the sign of the formation energy from the elements, and span 0.23 eV, or 4% of the largest. HSE06 and screened hybrid agree on its charge at mid-gap. From the vacuum, the 3 functionals' (+1/0) levels span 0.06 eV, or 4% of HSE06's gap.", "states": [{"charge": 1, "method": "HSE06", "net_spin_μB": 1, "structure": "One C lies 1.37 Å from the sheet's middle plane, with 1 S at 1.63 Å and 2 W at 1.97 and 2.43 Å. Of the host's atoms, these have drawn apart: S–W from 2.43 to 3.37 Å.", "largest_moments_μB": ["C 0.51", "W 0.11", "S 0.10", "W 0.07", "S 0.06"], "Bader_charges_e": ["C -0.91"], "one_electron_levels_in_the_gap_eV": {"HSE06": ["1.16: up, empty, 67% on W, 26% on S, 6% on C"], "r²SCAN+rVV10 with spin–orbit coupling": ["0.75: empty", "0.79: empty"]}, "charge_correction_eV": 0.74, "nearest_atoms": ["C 0.00 0.00 1.45", "S 0.58 1.42 2.00", "W 0.38 -1.33 0.05", "W -1.20 1.72 0.22", "S -1.32 -2.29 1.55", "S 0.47 0.75 -1.28", "S -2.91 0.70 1.63", "S 2.07 -2.20 1.55", "W 2.15 1.79 0.14", "W -2.90 -1.22 0.07"], "next_states_found": [{"higher_by_eV": {"HSE06": 1.23}, "net_spin_μB": 1, "structure": "One C lies 1.39 Å from the sheet's middle plane, in line with a site of W along the normal, with 3 S at 1.80 (×2) and 1.95 Å and 1 W at 2.00 Å. Of the host's atoms, these have drawn apart: S–W from 2.43 to 3.03 Å (×2)."}, {"higher_by_eV": {"HSE06": 1.3}, "net_spin_μB": 1, "structure": "One C lies 0.76 Å beyond the sheet's outer plane of atoms, bridging two atoms, with 2 S at 1.84 Å and 1 W at 2.28 Å."}]}, {"charge": 0, "method": "HSE06", "net_spin_μB": 2, "structure": "One C lies 1.20 Å from the sheet's middle plane, with 1 S at 1.66 Å and 2 W at 2.00 and 2.20 Å. Of the host's atoms, these have drawn apart: S–W from 2.43 to 3.42 Å.", "largest_moments_μB": ["C 0.59", "W 0.38", "S 0.15", "W 0.12", "W 0.10", "W 0.08", "W 0.06"], "Bader_charges_e": ["C -0.85"], "one_electron_levels_in_the_gap_eV": {"HSE06": ["0.12: up, filled, 45% on W, 32% on S, 23% on C", "0.54: up, filled, 56% on W, 34% on S, 10% on C"], "r²SCAN+rVV10 with spin–orbit coupling": ["0.14: filled", "0.49: filled", "0.85: empty"]}, "nearest_atoms": ["C 0.00 0.00 1.28", "S 0.73 1.29 2.02", "W 0.50 -1.46 0.00", "W -1.02 1.68 0.29", "S -1.15 -2.39 1.53", "S 0.60 0.69 -1.28", "S -2.77 0.60 1.64", "W 2.28 1.72 0.14", "S 2.18 -2.26 1.53", "W -2.77 -1.35 0.07"], "next_states_found": [{"higher_by_eV": {"HSE06": 0.08}, "net_spin_μB": 0, "structure": "One C lies 0.01 Å beyond the sheet's outer plane of atoms, with 1 S at 1.63 Å and 2 W at 2.02 and 2.45 Å. Of the host's atoms, these have drawn apart: S–W from 2.43 to 3.22 Å."}, {"higher_by_eV": {"HSE06": 0.37}, "net_spin_μB": 2, "structure": "One C lies 0.11 Å beyond the sheet's outer plane of atoms, with 1 S at 1.64 Å and 1 W at 1.98 Å. Of the host's atoms, these have drawn apart: S–W from 2.43 to 3.36 Å."}]}], "lowest_neutral_shapes_of_the_search": [{"method": "r²SCAN+rVV10, roughly, in the small cell", "above_the_lowest_eV": 0.0, "net_spin_μB": 0, "structure": "One C lies 1.38 Å from the sheet's middle plane, with 1 S at 1.64 Å and 2 W at 2.00 and 2.24 Å. Of the host's atoms, these have drawn apart: S–W from 2.44 to 3.27 Å."}, {"method": "r²SCAN+rVV10, roughly, in the small cell", "above_the_lowest_eV": 1.07, "net_spin_μB": 0, "structure": "One C lies 0.74 Å beyond the sheet's outer plane of atoms, bridging two atoms, with 2 S at 1.79 Å and 1 W at 2.25 Å."}, {"method": "r²SCAN+rVV10, roughly, in the small cell", "above_the_lowest_eV": 1.33, "net_spin_μB": 0, "structure": "One C lies 1.17 Å beyond the sheet's outer plane of atoms, with 1 S at 1.64 Å and 1 W at 2.75 Å."}, {"method": "r²SCAN+rVV10, roughly, in the small cell", "above_the_lowest_eV": 1.64, "net_spin_μB": 0, "structure": "One C lies 1.67 Å beyond the sheet's outer plane of atoms, in line with a site of S along the normal, with 1 S at 1.64 Å."}], "the_same_neutral_atoms_as_another_defect": {"lower_by_eV": {"HSE06": 1.95, "r²SCAN+rVV10": 1.81}, "method": "HSE06", "net_spin_μB": 0, "structure": "One S lies 0.96 Å outwards and 0.72 Å sideways from a site of S, with 1 C at 1.67 Å and 1 W at 2.58 Å. From it, that site's other neighbours are 2 W at 3.44 Å. One C lies 0.42 Å inwards and 0.21 Å sideways from a site of S, with 1 S at 1.67 Å and 3 W at 2.12 (×2) and 2.25 Å."}, "run_times": ["r²SCAN+rVV10 single point in our DFT code (48 atoms): 14 s on 4 vCPUs (AMD EPYC).", "r²SCAN+rVV10 rough relaxations of the search, up to eight in turn, in our DFT code, 22 runs (49 atoms): 64 to 1,800 s each on 4 vCPUs (AMD EPYC 9755).", "relaxations with a learned potential, and not DFT (49 atoms): 7 s on one shared H100.", "r²SCAN+rVV10 single point in our DFT code, 6 runs (108 to 109 atoms): 31 to 115 s each on 16 vCPUs (AMD EPYC, AMD EPYC 9755, Intel Xeon).", "r²SCAN+rVV10 relaxation in our DFT code, 14 runs (109 atoms): 83 to 1,014 s each on 16 vCPUs (AMD EPYC 9755, Intel Xeon 6975P-C).", "HSE06 single point in our DFT code (108 atoms): 100 s on 16 vCPUs (AMD EPYC).", "HSE06 relaxation in our DFT code, 20 runs (109 atoms): 11 to 53 s each on one H100.", "r²SCAN+rVV10 search for a lower electronic state in our DFT code, 6 runs (109 atoms): 281 to 940 s each on 16 vCPUs (AMD EPYC 9755, Intel Xeon 6975P-C).", "HSE06 search for a lower electronic state in our DFT code, 6 runs (109 atoms): 27 to 51 s each on one H100.", "screened hybrid single point in our DFT code (108 atoms): 735 s on 16 vCPUs (AMD EPYC).", "screened hybrid single point with a search for a lower electronic state in our DFT code, 4 runs (109 atoms): 34 to 77 s each on one H100.", "rev-vdW-DF2 single point in our DFT code (108 atoms): 43 s on 16 vCPUs (Intel Xeon).", "rev-vdW-DF2 relaxation with a search for a lower electronic state in our DFT code, 4 runs (109 atoms): 85 to 651 s each on 16 vCPUs (AMD EPYC 9755).", "r²SCAN+rVV10 spin–orbit single point in our DFT code (108 atoms): 14 s on one H100.", "r²SCAN+rVV10 spin–orbit single point with a search for a lower electronic state in our DFT code, 4 runs (109 atoms): 16 to 58 s each on one H100."]}